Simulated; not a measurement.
{"formula": "Ti6NiRh5", "space_group": "Immm", "property": "plasma frequency and Fermi velocity", "method": {"name": "r²SCAN", "program": "The DFT code and BoltzTraP2 26.3.1", "known_error": "In our tests on 28 metals, its plasma frequencies missed the measured ones by 13% in the median and were mostly too high, most of all in the magnets Fe and FeSn, at 1.7 and 2.6 times the measured."}, "notes": ["BoltzTraP2 interpolated the bands from 4968 irreducible k-points. The sums over the Fermi surface are at 300 K, without spin–orbit coupling. The plasma frequency is Drude's, unscreened. All electrons are taken to have one mean free path λ, which isn't calculated. Correlations that make electrons heavier are left out.", "These are the figures of the magnetic order that is given, and can change much with that order."], "caution": "The crystal's structure or ground state is in some doubt; see the notes after the results.", "structure": {"cell": {"a": 4.145, "b": 6.744, "c": 12.453}, "sites": [["Ti", "4g", 0, 0.2466, 0], ["Ti", "8l", 0, 0.2516, 0.3355], ["Ni", "2b", 0, 0.5, 0.5], ["Rh", "2c", 0.5, 0.5, 0], ["Rh", "4i", 0, 0, 0.1624], ["Rh", "4j", 0.5, 0, 0.331]], "relaxed_in": "r²SCAN", "starting_structure": "a calculated one from the Alexandria database"}, "values": {"plasma_frequency_eV": 3.79, "rms_fermi_velocity_1e5_m_per_s": 2.7, "resistivity_times_mean_free_path_1e-16_ohm_m2": 10.8, "lowest_plasma_frequency_eV": 3.2, "highest_plasma_frequency_eV": 4.73, "resistivity_times_mean_free_path_along_best_axis_1e-16_ohm_m2": 6.92, "resistivity_times_mean_free_path_along_worst_axis_1e-16_ohm_m2": 15.7}, "ground_state": {"method": "r²SCAN", "program": "dft", "energy_above_hull_meV_per_atom": 39, "magnetic_order": "antiferromagnetic"}, "notes_on_the_results": {"notes": ["The plasma frequency is 4.73 eV along b, 3.24 along a and 3.20 along c, with a root mean square of 3.79. On their own k-mesh, these sums have 1.09 states per eV and atom at the Fermi level.", "The resistivity times λ is 6.92 × 10⁻¹⁶ Ω m² along b, 14.3 along a and 15.7 along c, with a harmonic mean of 10.8.", "The remaining notes are on the crystal's structure and ground state.", "DFT often gives a metal weak moments that the real one lacks, so this one's may not be real."]}, "run_times": {"this_property": ["r²SCAN single point with band energies, 45 runs (24 atoms, 240 k-points, spin-polarised): from 70 s (bands at 50 k-points) to 4.1 min (bands at 248 k-points) on 16 vCPUs, summing to 1.7 h.", "BoltzTraP2, band interpolation and Boltzmann transport, 5 runs (24 atoms): from 7 s (38 bands, 50 irreducible k-points) to 33 s (40 bands, 1,890 irreducible k-points) on 4 vCPUs (AMD EPYC), summing to 68 s.", "BoltzTraP2, band interpolation and Boltzmann transport (24 atoms, 40 bands, 4,968 irreducible k-points): 2.4 min on 32 vCPUs (AMD EPYC).", "Together these used 28 vCPU-hours."]}}